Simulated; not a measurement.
{"formula": "Y3Si2O6Cl5", "space_group": "C2/m", "property": "elastic stiffness", "method": {"name": "r²SCAN, from the stresses under strains of about 1% with the atoms relaxed, at 0 K", "program": "dft", "known_error": "In our tests of r²SCAN on semiconductors and insulators without moments, the bulk modulus was typically 6% from the measured one (167 crystals), and the shear modulus 4%, mostly too high (57)."}, "notes": ["The constants are the independent ones, in Voigt's notation, with x along a and y in the plane of a and b.", "The first three moduli are a polycrystal's, as Hill's means of Reuss's and Voigt's bounds, and they give the sound speeds and the Debye temperature. The hydrostatic bulk modulus is a single crystal's, in the limit of zero pressure. The minimum conductivity is Cahill's estimate of what vibrations alone would carry in the same solid fully disordered, at high temperature, and isn't the crystal's.", "An elastically stable crystal can still have unstable vibrations.", "The remaining notes are on the crystal's structure and ground state.", "The gap in r²SCAN is typically 20 to 30% too narrow, by our tests."], "values": {"bulk_modulus_GPa": 59.4, "shear_modulus_GPa": 30.1, "young_modulus_GPa": 77.2, "poisson_ratio": 0.28, "elastically_stable": true, "elastic_constants_GPa": {"C11": 140, "C12": 25.4, "C13": 53.0, "C22": 107, "C23": 12.0, "C33": 121, "C44": 17.6, "C55": 39.8, "C66": 16.9, "C15": -1.1, "C25": -2.0, "C35": 0.8, "C46": 1.0}, "density_g_per_cm3": 3.19, "hydrostatic_bulk_modulus_GPa": 57.9, "bulk_modulus_bounds_GPa": [57.9, 61.0], "shear_modulus_bounds_GPa": [26.7, 33.4], "universal_anisotropy_index": 1.3, "bulk_over_shear_modulus": 1.98, "young_moduli_along_x_y_z_GPa": [113, 102, 101], "linear_compressibilities_along_x_y_z_per_TPa": [3.44, 7.86, 5.99], "longitudinal_sound_speed_km_per_s": 5.59, "transverse_sound_speed_km_per_s": 3.07, "mean_sound_speed_km_per_s": 3.42, "debye_temperature_K": 379, "minimum_lattice_thermal_conductivity_W_per_m_K": 0.9}, "structure": {"cell": {"a": 10.576, "b": 10.384, "c": 11.619, "beta": 103.26}, "sites": [["Y", "4e", 0.25, 0.25, 0], ["Y", "8j", 0.1671, 0.2487, 0.67], ["Si", "8j", 0.0364, 0.1452, 0.1444], ["O", "4g", 0, 0.1399, 0], ["O", "4i", 0.0483, 0, 0.1956], ["O", "8j", 0.0874, 0.2194, 0.8284], ["O", "8j", 0.1744, 0.2183, 0.1716], ["Cl", "4i", 0.2218, 0, 0.6656], ["Cl", "4i", 0.3131, 0, 0.003], ["Cl", "4i", 0.3773, 0, 0.3578], ["Cl", "8j", 0.1055, 0.2201, 0.4205]], "relaxed_in": "r²SCAN", "starting_structure": "a measured one from the Crystallography Open Database"}, "ground_state": {"method": "r²SCAN", "program": "dft", "energy_above_hull_meV_per_atom": 2, "magnetic_order": "none"}, "run_times": {"this_property": ["r²SCAN relaxation in a fixed cell for the elastic constants, 9 runs (32 atoms, 36 k-points): from 12 s (1 step) to 47 s (6 steps) on 16 vCPUs (AMD EPYC), summing to 4.9 min."]}}